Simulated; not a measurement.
{"property": "binding of a point defect to a dislocation", "host": "C", "host_structure": "diamond-cubic", "dislocation": "perfect 60° dislocation", "burgers_vector": "1/2⟨110⟩, 2.52 Å long", "line": "⟨110⟩", "glide_plane": "{111}", "form": "glide set, with a 5/7 ring and its core atoms paired along the line (rings as seen along the line)", "defect": "B in place of C", "series": ["Substitutes for C, and its vacancy, at the perfect 60° dislocation (glide set) in diamond, by defect", "B in place of C at the dislocations of diamond, by dislocation", "Substitutional B at the perfect 60° dislocation (glide set) in diamond-cubic elements, by host"], "definition": "The defect's energy in the perfect crystal less that at its best place found at the core, each over the same cell without it, so that a positive value means attraction. The defect is defined by the atoms added and removed, and may take any shape. The main value has the Fermi level at the middle of each method's own gap, and on each side the charge that HSE06 makes stable there, among those found. The cores' own bands keep their filling.", "cell": "A periodic cell of 576 atoms, 10.1 Å long along the line, has two straight dislocations of opposite sign. Each lies 12 Å from the nearest other, and the cell was strained to cancel its mean stress, except along the line. They were begun undissociated, and the cell is too small for widely split partials. One dislocation takes the defect.", "method": "Plane-wave PAW DFT in our DFT code, at 0 K, with no vibrations or spin–orbit coupling. Every run has a cutoff of 330 eV (the middle of its fade, and below the program's default for many elements) and Gaussian smearing of 0.01 eV. r²SCAN relaxed the structures, at its own lattice. The values in HSE06 and a dielectric-dependent r²SCAN hybrid (17.3% exact exchange, which is 1/ε∞ in r²SCAN) are single points on those. Each supercell's energy follows our DFT code's search for lower electronic states, magnetic ones included. The reference is a perfect supercell of 576 atoms with the same length along the line. Forces are under 0.02 eV/Å, at the k-point (¼, ¼, ¼). Charged cells have Kumagai and Oba's correction, with r²SCAN's static permittivity (a mean of 5.8), and the two cells are aligned by the potential at the atoms farthest from the cores. A charge counts only where our own test finds its carriers bound to the defect, and not spread through the cell or along a core. A carrier that only a hybrid's own relaxation would trap is missed.", "search": "At the core the learned potential PET-MAD made 79 relaxations, from unlike sites and from random leaps. At each charge of the main search another learned potential relaxed 58 starts. DFT relaxed 11 structures: the lowest of those and some sites picked for their strain or bonding, and at other charges its own lowest and some with a bond opened. The perfect crystal was searched likewise, with 3 in DFT.", "known_errors": "This kind of calculation missed its small check against measurements. In Si, r²SCAN binds neutral O 44% and neutral B 90% more strongly than measured, and neutral Au 53% more weakly, though measurements average over sites. A weaker check of sites, mostly against images of nitride alloys, passed with 9 of 10: in eight cases in GaN, AlN and diamond (four from one experiment) r²SCAN puts the solute on the observed side of the core, as its size alone would, and in GaN it picks the dislocation that gathers more Al, but not the one that gathers more Mg. Binding energies in other hosts, and the charge levels, are unchecked. In 15 repeats, a cell with 1.8 times the atoms changed r²SCAN's binding by 0.025 eV (3%) on average, and by up to 0.08 eV (20%) for a charged dopant in GaAs. In 5, a longer line changed it by 0.016 eV (1%) on average. In 29 random cases, two searches from different seeds, one twice as wide and neither with exchanges of atoms, gave main values within 0.05 eV in 25. For a vacancy and an interstitial in SiC they differed by 0.6 and 0.7 eV (19 and 66%). In 6 cases the energy at some charge differed by over 0.1 eV, so the other charges and the levels are less sure. On 67 bindings in 14 semiconductors, r²SCAN in VASP differed by 0.024 eV (2%) on average, and at most by 0.18 eV (43%), for Cu in InP. That leaves out five in which VASP ended in another spin state, and those in which it gave no value. In 58 tests of r²SCAN, PBEsol and RPBE on small cells, these settings gave forces within 0.5% of those at 600 eV with the default cores.", "charge": {"at_the_core": -1, "in_the_perfect_crystal": -1}, "binding_energy_eV": {"r²SCAN": 1.38, "HSE06": 1.43, "dielectric-dependent r²SCAN hybrid": 1.45}, "agreement": "All find attraction. They span 0.07 eV, or 5% of their mean size.", "by_charge": {"+1": {"r²SCAN at the core": "leaves holes in a band", "r²SCAN in the perfect crystal": "leaves holes in a band"}, "0": {"r²SCAN at the core": "leaves holes in a band", "r²SCAN in the perfect crystal": "leaves holes in a band"}, "−1": {"r²SCAN at the core": "4 C at 1.58–1.79 Å, 0.0 μB", "r²SCAN in the perfect crystal": "4 C at 1.58 Å, 0.0 μB", "binding_eV": {"r²SCAN": 1.38, "HSE06": 1.43}}}, "charge_levels": {"about": "Transitions between the charges that count, in eV above the perfect crystal's valence edge, so with no shallow, hydrogen-like ones. HSE06 has only the charges that r²SCAN makes stable in or near its gap, at the core or in the crystal. The core's are given only within the window in which the clean core stays neutral, as judged by the clean array's bands and by opening a bond to trap two carriers. Here it's narrowed by a deeper trap, which separate runs found by relaxing a guest's charged form without the guest.", "r²SCAN": {"crystal's_gap": 4.38, "in_the_perfect_crystal": "none found", "window": [0.06, 3.38], "at_the_core": "none found", "binding_eV_with_the_Fermi_level_at_the_window's_ends": [1.38, 1.38]}, "HSE06": {"crystal's_gap": 5.29, "in_the_perfect_crystal": "none found", "window": [0.05, 4.2], "at_the_core": "none found", "binding_eV_with_the_Fermi_level_at_the_window's_ends": [1.43, 1.43]}}, "by_place": {"about": "r²SCAN's binding at each unlike place that it relaxed, with the charge −1 there and in the perfect crystal.", "columns": ["x from the core's middle (Å)", "y", "the clean site's volume (% over the crystal's)", "nearest atoms", "binding (eV)"], "rows": [[-0.5, -1.7, 23.7, "4 C at 1.58–1.79 Å", 1.38], [-0.5, -1.7, 22.0, "4 C at 1.58–1.82 Å", 1.36], [1.2, -1.2, 16.9, "4 C at 1.59–1.82 Å", 0.97], [-5.1, 7.0, -0.2, "4 C at 1.57–1.58 Å", -0.01, "between the dislocations"], [-1.4, 3.0, -11.4, "4 C at 1.51–1.57 Å", -0.83]]}, "structures_in_r²SCAN": {"about": "Of the main states. Atoms are given in Å from the guest, with z along the line, and at the core y normal to {111}. The crystal's nearest neighbours are 1.54 Å apart. A Löwdin charge depends on its basis, and suits only a comparison of the two places.", "clean_core": {"period_ang": 5.03, "in_5.03_ang_of_line": {"rings_of_3_4_5_or_7_atoms": {"5": 5, "7": 6}, "atoms_without_their_four_usual_neighbours": {}}, "shortest_and_longest_bonds_ang": {"C–C": [1.45, 1.84]}, "least_and_greatest_bond_angle_deg": [93, 139]}, "at_the_core": {"ang_from_the_core's_middle": 1.7, "side": "away from the extra half-plane (stretched)", "clean_site's_Voronoi_volume_percent_over_the_crystal's": 23.7, "clean_site's_neighbours": {"C": 4}, "electron's_potential_energy_at_the_clean_site_over_the_far_atoms'_eV": -0.64, "nearest_atoms": "4 C at 1.58–1.79 Å", "ang_off_its_site": 0.03, "host_atoms_that_moved_over_0.3_bonds": 0, "Lowdin_charge_e": 0.0, "moment_added_to_the_cell_muB": 0.0, "charge_correction_eV": 0.19, "atoms": ["B 0.00 0.00 0.00", "C -0.89 0.46 1.23", "C 0.04 -1.68 0.02", "C -0.89 0.49 -1.35", "C 1.72 0.48 0.16", "C -0.05 -0.02 -2.52", "C -0.05 -0.02 2.52", "C -1.18 1.98 1.14", "C 0.79 -2.20 -1.20", "C -2.35 -0.15 1.18", "C 2.42 -0.11 -1.09", "C -1.46 -2.24 -0.02", "C 0.79 -2.20 1.31", "C -2.35 -0.14 -1.36"]}, "in_the_perfect_crystal": {"nearest_atoms": "4 C at 1.58 Å", "ang_off_its_site": 0.0, "host_atoms_that_moved_over_0.3_bonds": 0, "Lowdin_charge_e": -0.03, "moment_added_to_the_cell_muB": 0.0, "charge_correction_eV": 0.2, "atoms": ["B 0.00 0.00 0.00", "C 0.74 -0.53 1.29", "C 0.74 -0.53 -1.29", "C 0.00 1.58 0.00", "C -1.49 -0.53 0.00", "C 0.01 -0.01 2.52", "C 0.01 -0.01 -2.52", "C 0.73 -2.06 1.27", "C 2.18 -0.01 1.27", "C 0.73 -2.06 -1.27", "C -1.47 -2.06 0.00", "C 2.18 -0.01 -1.27", "C 1.45 2.07 0.00", "C -0.72 2.07 1.25", "C -2.19 -0.01 1.25", "C -0.72 2.07 -1.26", "C -2.19 -0.01 -1.26"]}}, "run_times": ["r²SCAN relaxation of the host alone in the dipole's cell, with a search for lower electronic states, in our DFT code (576 atoms): 324 s on 8 vCPUs (AMD EPYC).", "a search of a defect's sites and shapes, with the learned potential PET-MAD, 2 runs (576 atoms): 300 to 383 s each on 16 vCPUs (AMD EPYC, Intel Xeon).", "r²SCAN relaxation of the defect in the dipole's cell, with a search for lower electronic states, in our DFT code, 11 runs (576 atoms): 14 to 55 s each on one H100.", "relaxations with a learned potential, and not DFT, 6 runs (576 atoms): 7 to 17 s each on one shared H100.", "HSE06 single point of the defect in the dipole's cell, with a search for lower electronic states, in our DFT code (576 atoms): 22 s on one H100.", "HSE06 single point of the host alone in the dipole's cell, with a search for lower electronic states, in our DFT code (576 atoms): 25 s on one H200.", "r²SCAN relaxation of carriers that the clean core traps, in the dipole's cell, with a search for lower electronic states, in our DFT code, 2 runs (576 atoms): 323 to 1,879 s each on 8 vCPUs (AMD EPYC).", "dielectric-dependent r²SCAN hybrid single point of the defect in the dipole's cell, with a search for lower electronic states, in our DFT code (576 atoms): 28 s on one H100.", "dielectric-dependent r²SCAN hybrid single point of the host alone in the dipole's cell, with a search for lower electronic states, in our DFT code (576 atoms): 32 s on one H200.", "r²SCAN relaxation of the host alone in the perfect supercell, with a search for lower electronic states, in our DFT code (576 atoms): 261 s on 8 vCPUs (AMD EPYC).", "r²SCAN relaxation of the defect in the perfect supercell, with a search for lower electronic states, in our DFT code, 3 runs (576 atoms): 270 to 514 s each on 8 vCPUs (AMD EPYC).", "HSE06 single point of the defect in the perfect supercell, with a search for lower electronic states, in our DFT code (576 atoms): 23 s on one H200.", "HSE06 single point of the host alone in the perfect supercell, with a search for lower electronic states, in our DFT code (576 atoms): 25 s on one H200.", "dielectric-dependent r²SCAN hybrid single point of the defect in the perfect supercell, with a search for lower electronic states, in our DFT code (576 atoms): 32 s on one H200.", "dielectric-dependent r²SCAN hybrid single point of the host alone in the perfect supercell, with a search for lower electronic states, in our DFT code (576 atoms): 42 s on one H200."]}